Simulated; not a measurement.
{"step": "Al(CH3)3Cl* → Al(CH3)3* + Cl*", "face": "Rh(111)", "about": "Part of a network of reactions for the thermal atomic layer deposition of Rh on itself. The slab was cut from the crystal at rev-vdW-DF2's lattice (a = 3.811 Å), and is 6.6 Å thick, with its lowest 50% of atoms held. In rev-vdW-DF2's tests of this slab with Cl, CO and an adatom, a finer k-mesh than the energies' moved an energy of adsorption by up to 0.01 eV (0.6%), a wider cell (where the site was the same) by 0.04 eV (2.1%), and more held layers by 0.06 eV (3.0%), where the percentages are of those energies' mean size. The clean slab has no moment in rev-vdW-DF2, but r²SCAN+rVV10 has a magnetic state that is 3 meV an atom lower, which isn't used.", "method": "Plane-wave PAW DFT in our DFT code. rev-vdW-DF2 made the structures and vibrations, from starts that learned potentials proposed, and r²SCAN+rVV10, optB88-vdW and RPBE are single points on those structures. optB88-vdW is close kin to rev-vdW-DF2, so their agreement shows little, and RPBE has no dispersion, so it binds large fragments too weakly. A star marks what is adsorbed. Each fragment is alone in its cell on a clean face, where a film that grows is crowded and rough. Energies are electronic, with no zero-point energy unless they say so. The slab is Rh64, with its lowest 32 atoms held, in a cell of 1.01 nm² by 25 Å, with a dipole correction. Its k-mesh is 2×2 shifted for structures and 3×3 shifted for energies, which are extrapolated from a Gaussian smearing of 0.2 eV. Each energy had a search for lower electronic states. rev-vdW-DF2's also tested for a magnet, and the other methods have spin only where it found one. Wavenumbers are with the slab held still, so by the reduced mass the stretch of a bond to one of its atoms is too low, by up to about half where that atom is much the lighter. Reactants and products are each at their lowest found, and apart, from runs that aren't among those timed here. For a metal complex that any cycle doses, a whole silane, H2, O2, O3 and N2O, that is only among the forms in which it lands from the gas. Atoms count as bonded within 1.22 times the sum of their covalent radii plus 0.1 Å, and hollows of different stacking aren't told apart.", "search": "The learned potential PET-MAD began 18 scans and 40 guesses with the bonds half made, and refined the lowest, which it also tried at 24 other places. Another learned potential climbed from 32 copies of the lowest tops. DFT tried 3 of the lowest paths, and a lower one may exist. Moves between sites and conformers are taken to be faster than the step. One calculator jumped between all these structures, which is the likely cause of any warning on its trajectory's energy.", "known_errors": ["Against 15 barriers of small molecules on Ru, Rh, Ir and NiAl, derived from measurements (three are those of functionals that match molecular beams, one of them RPBE), the mean absolute error was 0.41 eV (46% of the mean size) in rev-vdW-DF2, 0.50 (55%) in r²SCAN+rVV10, 0.35 (39%) in optB88-vdW and 0.16 (18%) in RPBE. On average rev-vdW-DF2 put the 7 from the gas 0.56 eV (77%) too low, the 5 splittings on the surface 0.29 eV (31%) too low and the 3 recombinations 0.28 eV (22%) too high. In rev-vdW-DF2, 29 differences between them of over 0.2 eV (0.87 on average) were 58% off, and 86% had the right sign. So rev-vdW-DF2 missed our pass mark (0.2 eV and 25%, with differences under 50% off and 85% right in sign). RPBE met it. Trends between faces are barely tested. No measured case had a halogen, a precursor or a large ligand, or was on Mo or a silicide.", "In all 26 whole reactions that were checked against tabulated enthalpies (of metal halides, carbonyls and RuO₄), all four methods put the way from the gaseous precursor to the film too far uphill, by a mean 1.6 to 1.9 eV a molecule (47% to 57% of the mean size). Their spread doesn't show this error, and how it's shared among the steps is unknown.", "A random 162 steps were searched again on PET-MAD alone, about three times as hard and from another seed. In rev-vdW-DF2 its top was over 0.1 eV lower (about 14% of a typical barrier) in 24, and that much higher in 11. Only 10 of the lower ones were converged saddles that lead to the products, and those were at most 0.5 eV lower.", "As a test of the program alone, VASP made r²SCAN+rVV10 single points on the same structures for 1099 steps of smaller fragments without spin. Its barriers differed from our DFT code's by a mean 0.004 eV (0.6% of their mean size), and by at most 0.03."], "outcome": "The top is a saddle that was converged on DFT's forces, with a negative curvature along its mode. DFT relaxations from its two sides gave the structures before and after it. Those could stop at 0.05 eV/Å, so either may be a shelf and no true minimum. The saddle's mode hardly changes the reacting Al–Cl distance, so it's mainly another motion, such as a turn, a slide or an approach to the slab.", "top_above_the_reactants_eV": {"rev-vdW-DF2": 0.37, "r²SCAN+rVV10": 0.33, "optB88-vdW": 0.39, "RPBE": 0.47, "range": "0.14 eV, 36% of their mean size (0.06 eV without RPBE)"}, "reaction_energy_eV": {"rev-vdW-DF2": -1.33, "r²SCAN+rVV10": -1.56, "optB88-vdW": -1.13, "RPBE": -0.8, "range": "0.76 eV, 63% of their mean size (0.43 eV without RPBE)", "signs": "agree"}, "rates": {"about": "By transition-state theory, at kT/h over the highest in free energy of the top and the two sides, with no tunnelling, diffusion or count of equivalent paths. Where two fragments meet, a constant is per site, and is to be multiplied by both coverages. The adsorbate's atoms vibrate harmonically on a rigid slab, with imaginary modes and those under 50 cm⁻¹ raised to that, which understates the entropy of what is loosely bound.", "°C": [200, 300, 400], "forward": {"rev-vdW-DF2_zero_point_change_to_the_top_eV": -0.06, "rev-vdW-DF2_prefactor_over_the_top_at_300_°C_per_s": "4.9e+12", "log10_rate_constant_per_s": {"rev-vdW-DF2": [9.4, 10.0, 10.4], "r²SCAN+rVV10": [9.7, 10.3, 10.7], "optB88-vdW": [9.1, 9.8, 10.2], "RPBE": [8.3, 9.1, 9.7], "range": [1.4, 1.2, 1.0], "range_without_RPBE": [0.6, 0.5, 0.5]}}, "backward": {"rev-vdW-DF2_zero_point_change_to_the_top_eV": -0.05, "rev-vdW-DF2_prefactor_over_the_top_at_300_°C_per_s": "3.4e+13", "log10_rate_constant_per_s": {"rev-vdW-DF2": [-4.1, -1.0, 1.2], "r²SCAN+rVV10": [-6.2, -2.7, -0.3], "optB88-vdW": [-2.2, 0.6, 2.5], "RPBE": [0.5, 2.8, 4.4], "range": [6.7, 5.5, 4.7], "range_without_RPBE": [4.0, 3.3, 2.8]}}}, "in_rev-vdW-DF2": {"apart": {"Al(CH3)3Cl*": "C to 1 Rh; Cl to 1 Rh", "Al(CH3)3*": "Al to 3 Rh; C to 1 Rh (×2)", "Cl*": "Cl to 3 Rh"}, "along_the_path": {"before": {"eV_against_the_top_on_the_structures_mesh": -0.07, "parting_Al1–Cl14_Å": 2.78, "bonded": "C to 1 Rh; Cl to 3 Rh"}, "top": {"eV_against_the_top_on_the_structures_mesh": 0.0, "parting_Al1–Cl14_Å": 3.39, "bonded": "Cl to 3 Rh"}, "after": {"eV_against_the_top_on_the_structures_mesh": -1.58, "parting_Al1–Cl14_Å": 3.27, "bonded": "Al to 3 Rh; C to 1 Rh; C to 2 Rh; H to 1 Rh; Cl to 3 Rh"}}, "at_the_top": {"bonds_to_the_slab_Å": {"Cl14–Rh(s)": [2.41, 2.43, 2.44]}, "own_bonds_Å": {"Al1–C2": 1.97, "Al1–C6": 1.98, "Al1–C10": 1.96}, "bader_charge_e": -0.37, "bader_charges_e": {"Al1": 2.24, "C2": -0.73, "C6": -0.71, "C10": -0.72, "Cl14": -0.39}, "work_function_eV": {"clean": 5.43, "with_it": 5.05}, "d_band_centre_of_the_bonded_atoms_when_clean_eV": -1.77, "largest_move_of_a_slab_atom_Å": 0.06, "wavenumbers_cm-1": "41i 32 33 49 67 81 119 132 136 146 155 161 173 238 264 444 507 540 565 612 634 656 716 719 1110 1165 1181 1330 1371 1379 1384 1400 1403 2616 2885 2921 2924 2955 2960 2975 2982 3013", "structure_Å": "Al1 0.00 0.00 3.52; C2 -1.96 -0.09 3.33; H3 -2.31 -0.92 2.69; H4 -2.42 -0.24 4.33; H5 -2.38 0.85 2.93; C6 1.15 -1.50 2.93; H7 0.59 -2.38 2.57; H8 1.87 -1.84 3.69; H9 1.82 -1.15 2.10; C10 0.88 1.35 4.64; H11 1.82 1.72 4.19; H12 1.16 0.88 5.60; H13 0.25 2.22 4.87; Cl14 0.01 2.95 1.86; Rh(s) 0.03 1.32 0.05; Rh(s) -1.36 3.72 0.03; Rh(s) 1.42 3.71 0.03"}}, "notes": ["Past the top further bonds part, to give Al(CH3)2* + CH3* + Cl*, so the path doesn't end at the equation's products, and any backward rate follows only from detailed balance."], "doubts": ["Some of these results are doubtful; see the notes after them."], "notes_on_the_results": {"doubts": ["Al(CH3)3Cl* has a pose 1.26 eV lower in rev-vdW-DF2 that counts as broken, though its Al–C distance is only 2.71 Å, so its energy depends on where a bond is taken to end."]}, "run_times": ["a search for a fragment's poses with the learned potential PET-MAD (78 atoms): 872 s on 16 vCPUs (Intel Xeon).", "a search for a step's saddles with the learned potential PET-MAD (78 atoms): 3,070 s on 16 vCPUs (Intel Xeon).", "rev-vdW-DF2 search for a saddle and its ends in our DFT code, with the learned potential PET-MAD choosing the steps, 3 runs (78 atoms): 238 to 9,152 s each on 16 vCPUs (AMD EPYC, Intel Xeon).", "rev-vdW-DF2 relaxation of a slab in our DFT code (64 atoms): 27 s on 16 vCPUs (AMD EPYC).", "rev-vdW-DF2 single point on a slab in our DFT code, with a search for lower electronic states, 3 runs (64 to 78 atoms): 18 to 429 s each on 16 vCPUs (AMD EPYC).", "r²SCAN+rVV10 single point on a slab in our DFT code, with a search for lower electronic states, 2 runs (64 to 78 atoms): 101 to 180 s each on 16 vCPUs (AMD EPYC).", "optB88-vdW single point on a slab in our DFT code, with a search for lower electronic states, 2 runs (64 to 78 atoms): 40 to 232 s each on 16 vCPUs (AMD EPYC, Intel Xeon).", "RPBE single point on a slab in our DFT code, with a search for lower electronic states, 2 runs (64 to 78 atoms): 29 to 91 s each on 16 vCPUs (AMD EPYC, Intel Xeon).", "searches for saddles and their ends with a learned potential, and not DFT (78 atoms): 18 s on one shared H100.", "rev-vdW-DF2 relaxation of a held top in our DFT code, with the learned potential PET-MAD choosing the steps (78 atoms): 63 s on 16 vCPUs (AMD EPYC).", "rev-vdW-DF2 force constants of an adsorbate by finite differences in our DFT code, 3 runs (78 atoms): 319 to 1,440 s each on 16 vCPUs (AMD EPYC, Intel Xeon)."]}